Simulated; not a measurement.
{"formula": "SrGa2O4", "space_group": "P2_1/c", "property": "Seebeck coefficient against doping and temperature", "of": {"carriers": "holes"}, "method": {"name": "Boltzmann equation at a constant relaxation time, on HSE06's bands without spin–orbit coupling, as our own script fitted them to its levels and r²SCAN's", "program": "The DFT code and BoltzTraP2 26.3.1", "known_error": "In our only tests with gaps over 1 eV in r²SCAN, on three oxides and TiCoSb, whose gaps reach 2.2 eV, it fell short of all 14 measured coefficients, typically by a third. Those tests were with spin–orbit coupling. Our checks add no k-points between the lines that a note describes, so a value can occasionally be off by several times what they show, above all where many bands cross near an edge, as in a supercell."}, "notes": ["Each mass is that of one parabolic band with as many holes and the same conductivity or Seebeck coefficient.", "The values without an axis are for grains of all orientations side by side. In so low a symmetry the axes are the conductivity's principal ones, which are found anew at each doping and temperature.", "While one sign of carrier conducts, the coefficient depends on how the relaxation time changes with energy, and not on its length. The second set of values has scattering in proportion to the density of states, which in doped crystals missed measurements by more, nearly always falling short, and sometimes had the wrong sign.", "Doping only moves the Fermi level in the static crystal's bands, which is crude at 10²¹ per cm³. Phonon drag and polarons are left out, and whether the crystal can be so doped or so heated isn't calculated.", "The remaining notes are on the crystal's structure and ground state.", "The gap in r²SCAN is typically 20 to 30% too narrow, by our tests."], "caution": "Some of these results are doubtful; see the notes after them.", "values": {"net_doping_per_cm3": [1e+18, 1e+19, 1e+20, 1e+21], "seebeck_coefficient_microvolt_per_K": {"300 K": [725, 527, 331, 148], "600 K": [817, 618, 420, 227], "900 K": [860, 662, 463, 267]}, "seebeck_coefficient_with_scattering_by_density_of_states_microvolt_per_K": {"300 K": [640, 442, 247, 77], "600 K": [757, 558, 361, 173], "900 K": [812, 613, 415, 221]}, "seebeck_coefficient_by_axis_microvolt_per_K": {"best conducting": {"300 K": [717, 519, 324, 150], "600 K": [815, 617, 419, 226], "900 K": [853, 655, 457, 271]}, "second": {"300 K": [740, 542, 345, 159], "600 K": [825, 627, 429, 234], "900 K": [865, 667, 468, 259]}, "third": {"300 K": [716, 518, 321, 128], "600 K": [804, 606, 408, 216], "900 K": [863, 665, 467, null]}}, "conductivity_over_relaxation_time_1e18_per_ohm_m_s": {"300 K": [0.0022, 0.022, 0.21, 1.6], "600 K": [0.0012, 0.012, 0.12, 1.1], "900 K": [0.00086, 0.0086, 0.085, 0.81]}, "conductivity_over_relaxation_time_by_axis_1e18_per_ohm_m_s": {"best conducting": {"300 K": [0.0028, 0.028, 0.27, 1.9], "600 K": [0.0015, 0.015, 0.14, 1.3], "900 K": [0.001, 0.01, 0.1, 0.98]}, "second": {"300 K": [0.0024, 0.023, 0.23, 1.8], "600 K": [0.0014, 0.014, 0.14, 1.3], "900 K": [0.001, 0.01, 0.1, 0.97]}, "third": {"300 K": [0.0015, 0.015, 0.15, 1.1], "600 K": [0.00072, 0.0072, 0.071, 0.62], "900 K": [0.00051, 0.0051, 0.051, null]}}, "fermi_level_below_the_valence_band_top_eV": {"300 K": [-0.16, -0.1, -0.04, 0.02], "600 K": [-0.39, -0.28, -0.16, -0.03], "900 K": [-0.64, -0.46, -0.28, -0.1]}, "conductivity_mass_in_electron_masses": {"300 K": [13, 13, 13, 18], "600 K": [24, 24, 24, 27], "900 K": [33, 33, 33, 35]}, "seebeck_mass_in_electron_masses": {"300 K": [6.0, 6.0, 6.0, 6.0], "600 K": [6.1, 6.1, 6.1, 6.0], "900 K": [5.7, 5.7, 5.7, 5.6]}, "highest_power_factor_over_relaxation_time_1e10_W_per_m_K2_s": {"300 K": 3.7, "600 K": 5.5, "900 K": 5.8}, "doping_at_that_power_factor_per_cm3": {"300 K": 6e+20, "600 K": 1e+21, "900 K": 1e+21}, "seebeck_coefficient_at_that_power_factor_microvolt_per_K": {"300 K": 185, "600 K": 227, "900 K": 267}, "gap_of_these_bands_eV": 4.93}, "structure": {"cell": {"a": 8.387, "b": 8.99, "c": 10.687, "beta": 93.98}, "sites": [["Sr", "4e", 0.0041, 0.2119, 0.3692], ["Sr", "4e", 0.4639, 0.7374, 0.151], ["Ga", "4e", 0.1777, 0.0559, 0.1402], ["Ga", "4e", 0.2201, 0.5645, 0.3697], ["Ga", "4e", 0.2945, 0.1078, 0.6206], ["Ga", "4e", 0.3043, 0.5948, 0.8901], ["O", "4e", 0.0212, 0.0114, 0.8203], ["O", "4e", 0.1524, 0.2439, 0.076], ["O", "4e", 0.2173, 0.5647, 0.0419], ["O", "4e", 0.2261, 0.7495, 0.2926], ["O", "4e", 0.2594, 0.5859, 0.5395], ["O", "4e", 0.2829, 0.0792, 0.2983], ["O", "4e", 0.3516, 0.0585, 0.7859], ["O", "4e", 0.4903, 0.161, 0.5669]], "relaxed_in": "r²SCAN", "starting_structure": "a calculated one from the Materials Project"}, "ground_state": {"method": "r²SCAN", "program": "dft", "energy_above_hull_meV_per_atom": 0, "magnetic_order": "none"}, "notes_on_the_results": {"notes": ["The holes are so heavy that they may hop rather than move in bands, which the calculation assumes.", "The bands are r²SCAN's, corrected by a fit to HSE06's own levels at 34 k-points. Near the edges the fit misses a point that is left out of it by about 3 meV, on average.", "The bands have a gap of 4.93 eV, against a gap of 3.85 eV in r²SCAN.", "Within 0.3 eV of their top, the valence bands have maxima at Γ (one valley), at Γ (one valley, 0.03 eV lower), at the zone-boundary point k = (0, 0.5, 0) (one valley, 0.12 eV lower), at Γ (one valley, 0.13 eV lower) and further off at other points. Here k is in the reciprocal axes of the conventional cell. Valleys with a barrier of under 15 meV between them count as one. Where two bands cross, the interpolation can make the crossing look like a valley.", "These bands leave out spin–orbit coupling, which in so large a cell could need more than the 108 GiB of memory that we gave a run. It would change the coefficient wherever it splits or moves a band's edge. In the DFT code's r²SCAN, the bands have a gap of 3.85 eV with it, and a gap of 3.85 eV without.", "The sums count the calculated bands' states within 1.2 eV of the band edges, with BoltzTraP2's limit on the Fermi function's argument (fd._FD_XMAX) set to 60. For the second set, our script finds the mean squared velocity at each energy in bins of 0.005 meV, on up to eight randomly shifted k-meshes.", "BoltzTraP2 interpolated the bands from 320 k-points that symmetry leaves distinct, and misses further points near the edges by about 2 meV. The crystal's lattice planes lie up to 10.7 Å apart, so each k-point near a band edge was put on a line of 12 across the zone, at right angles to those planes. As a check, the sums were repeated with lines of half as many, and with a Fourier series that is smoother from one line to the next, each time with other random shifts. That changes the given tables of Seebeck coefficients and conductivities by 5% or less, with a coefficient's size taken as at least 86 μV/K and at most 500. Any that it changes by over 5%, or doesn't give, is null, as is an axis's coefficient wherever its conductivity is. So is any mass or power factor that rests on one, or itself changes by over 10%, or whose best doping isn't settled.", "The highest power factor is sought among the dopings of 10¹⁷ to 10²¹ per cm³ that give the coefficient the carriers' own sign, and leave the Fermi level within 0.5 eV of the gap. At 600 and 900 K it is still rising at one of those limits."]}, "run_times": {"this_property": ["r²SCAN single point with band energies, 5 runs (56 atoms, 12 k-points): from 13 s (bands at 4 k-points) to 52 s (bands at 63 k-points) on 16 vCPUs (AMD EPYC), summing to 2.5 min.", "Gaussian-process model of a hybrid's correction to the bands, 3 runs: 1 to 2 s each on 4 vCPUs (AMD EPYC), summing to 4 s.", "HSE06 single point with band energies, 5 runs (56 atoms, 6 k-points, bands at 6 k-points, light settings): 31 to 34 s each on 32 vCPUs (AMD EPYC), summing to 2.7 min.", "r²SCAN single point with band energies, 4 runs (56 atoms, 12 k-points, bands at 55 k-points): 89 s to 2.2 min each on 16 vCPUs (Intel Xeon), summing to 7.6 min.", "BoltzTraP2, band interpolation and Boltzmann transport, 3 runs (56 atoms, 45 bands): from 31 s to 37 s (both of those: 320 irreducible k-points) on 4 vCPUs (AMD EPYC), summing to 1.7 min.", "BoltzTraP2, band interpolation and search for valleys (56 atoms, 45 bands, 106 irreducible k-points): 4 s on 4 vCPUs (AMD EPYC).", "Together these used 4.3 vCPU-hours."]}}